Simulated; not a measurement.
{"formula": "ScMnCoSi2", "space_group": "I-4m2", "property": "magnetocrystalline anisotropy and orbital moments", "method": {"name": "r²SCAN with spin–orbit coupling, in the projected form, by second variation, summed by tetrahedra", "program": "dft", "known_error": "On 20 ferromagnetic metals in our tests, given their measured structures and orders, it had the measured easy direction for 16 and the anisotropy constant within a factor of two for 10, but another order can reverse its sign. r²SCAN has no unique form for spins that can tilt. On 60 random magnets with small cells, in the DFT code but with smearing, older PAW data and coarser k-meshes, the spin–orbit part in its multicollinear form, which we trust less, differed from the projected form's by a median of 21%, and had the other sign for 6. In the projected form, second variation came within 10% of self-consistent runs for 56 of the 58 of those that had both."}, "notes": ["The anisotropy is for 0 K, and includes the dipolar energy. We haven't tested the orbital moments against measurements.", "The remaining notes are on the crystal's structure and ground state.", "r²SCAN puts the magnetic metals Cr, Fe and Co too low in energy beside many of their compounds, so one that has been made can seem unstable, most of all where that element is among its competing phases.", "r²SCAN can give a metal moments that are too large, or that the real one lacks, and can choose the wrong order."], "caution": "Some of these results are doubtful; see the notes after them.", "values": {"anisotropy_constant_MJ_per_m3": -0.13, "anisotropy_energy_meV_per_magnetic_atom": -0.029, "easy_plane_at_right_angles_to": "c", "direction_is_clear_of_the_k_point_error": true, "field_that_turns_it_out_of_the_plane_T": 0.56, "spin_magnetisation_T": 0.59, "orbital_moments_μB": {"spins along c": {"Mn": 0.019, "Co": 0.019}, "spins along a": {"Mn": 0.021, "Co": 0.038}}}, "structure": {"cell": {"a": 3.745, "c": 10.166}, "sites": [["Sc", "2a", 0, 0, 0], ["Mn", "2c", 0, 0.5, 0.25], ["Co", "2d", 0, 0.5, 0.75], ["Si", "4e", 0, 0, 0.3862]], "relaxed_in": "r²SCAN", "starting_structure": "a calculated one from the Open Quantum Materials Database"}, "ground_state": {"method": "r²SCAN", "program": "dft", "energy_above_hull_meV_per_atom": 26, "magnetic_order": "ferromagnetic"}, "notes_on_the_results": {"notes": ["Spin–orbit coupling is added to the collinear state by second variation. In r²SCAN the spin moments within atomic spheres are Mn 2.85, Co 0.79, Si −0.05 μB. The magnetic atoms are taken to be those of Mn and Co.", "The spins lie in the plane at right angles to c. Along c they cost 0.0293 meV per magnetic atom more, so K = −0.132 MJ/m³, to within about 0.006 from the k-points and how they are summed.", "In meV per magnetic atom, the energy along a less that along c is made of −0.0020 from spin–orbit coupling in second variation with smearing, −0.0025 from removing the smearing and −0.0248 from the dipolar fields between the atoms (without a sample's shape). Half the change in each element's spin–orbit energy is Sc −0.0015, Mn +0.1157, Co −0.1181, Si +0.0013. That splits what two elements cause together equally between them, and would add up to the first part if second order were exact. The shares leave out what removing the smearing adds, so they are at best a rough guide to which element causes the anisotropy.", "Orbital moments are means over a site's atoms, projected on orthogonalised (Löwdin) atomic orbitals, in second variation, and positive where parallel to the atom's spin.", "As a magnet it has no easy axis, and so no magnetic hardness.", "The elements' parts nearly cancel, so second variation may be far off a self-consistent result.", "The dipolar part is summed over the spin density of the run without spin–orbit coupling. It leaves out each atom's field on itself, taking an atom to be all the points that lie nearest to it. With touching spheres as the atoms, it would be −0.0232 meV per magnetic atom, in place of −0.0248.", "In its projected form, r²SCAN sees the spin density only along the direction that is being tested, so a tilt of the spins away from that direction has no exchange field.", "The finest k-mesh has 4,096 points. The directions' energies are summed on it by tetrahedra, which have no smearing but converge more slowly with the k-mesh. The density, the spin and orbital moments and the elements' shares have a Gaussian smearing of 0.1 eV. The PAW data and the cutoff, of 561 eV, are the defaults of the DFT code."]}, "run_times": {"this_property": ["r²SCAN single point (5 atoms, 512 k-points, spin-polarised): 23 s on 4 vCPUs (Intel Xeon).", "NumPy and SciPy, dipolar sum over the spin density: 5 s on 4 vCPUs (Intel Xeon).", "r²SCAN single point with force-theorem magnetic anisotropy, continued from the converged state, 2 runs (5 atoms, 512 k-points, spin-polarised): 66 s and 3.5 min (4,096-point k-mesh for the non-self-consistent bands) on 4 vCPUs (Intel Xeon).", "Together these used 20 vCPU-minutes."]}}